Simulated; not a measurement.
{"formula": "K3CaMg2H9", "space_group": "P-3m1", "property": "spin–orbit splittings at the band edges", "method": {"name": "r²SCAN with spin–orbit coupling", "program": "dft", "known_error": "In our tests on 11 semiconductors with no atom heavier than tellurium, r²SCAN's split-off energies were typically 5% under the measured ones (in Carrier and Wei, arXiv:cond-mat/0403409), while its gaps are usually too narrow, and its spin splittings have had only one test against measurement (Sakano et al., arXiv:1205.3005)."}, "notes": ["The bands, and so the gap, were made self-consistent with spin–orbit coupling, with no atom moved.", "The crystal has an inversion, which with time reversal keeps every level twofold, so no band's spins are split.", "Coordinates of k are in the reciprocal axes of the conventional cell.", "The remaining notes are on the crystal's structure and ground state.", "The gap in r²SCAN is typically 20 to 30% too narrow, by our tests."], "structure": {"cell": {"a": 5.842, "c": 7.199}, "sites": [["K", "1a", 0, 0, 0], ["K", "2d", "1/3", "2/3", 0.3213], ["Ca", "1b", 0, 0, 0.5], ["Mg", "2d", "1/3", "2/3", 0.8389], ["H", "3e", 0.5, 0, 0], ["H", "6i", 0.1758, 0.8242, 0.6819]], "relaxed_in": "r²SCAN", "starting_structure": "a calculated one from the Alexandria database"}, "values": {"r²SCAN_gap_without_the_coupling_eV": 3.73, "r²SCAN_gap_with_the_coupling_eV": 3.73, "valence_top_at": "near k = (0.42, 0, 0.25)", "conduction_bottom_at": "M", "valence_spin_splitting_meV": 0, "valence_spin_splitting_coefficient_α_eV_Å": 0, "conduction_spin_splitting_meV": 0, "conduction_spin_splitting_coefficient_α_eV_Å": 0}, "ground_state": {"method": "r²SCAN", "program": "dft", "energy_above_hull_meV_per_atom": 25, "magnetic_order": "none"}, "notes_on_the_results": {"notes": ["Without the coupling, neither edge is a threefold level that lies clear of the other bands, so no split-off energy is given."]}, "run_times": {"this_property": ["r²SCAN+SOC single point with band energies (15 atoms, 4×4×4 k-mesh, with a search for the band edges over many further k-points): 6 s on 16 vCPUs (Intel Xeon)."]}}